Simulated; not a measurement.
{"formula": "NiWO4", "space_group": "P2/c", "property": "relaxed structure and ground state", "method": {"name": "RPBE", "program": "dft", "in_general": "The crystal is relaxed with density functional theory in a plane-wave PAW code, using RPBE, a GGA functional, with spin. DFT starts from a learned potential's guess (PET-MAD or PET-OMat) where that lies near the starting structure, and from the starting structure too where the guess goes far. A few collinear magnetic orders are tried wherever a moment survives, and the relaxation keeps the starting symmetry unless such an order lowers it. All this is at 0 K, for perfectly ordered crystals, without zero-point energy, spin–orbit coupling, a Hubbard U or long-range dispersion forces."}, "structure": {"cell": {"a": 4.679, "b": 5.784, "c": 4.989, "beta": 90.2}, "sites": [["Ni", "2e", 0, 0.1556, 0.25], ["W", "2f", 0.5, 0.6782, 0.25], ["O", "4g", 0.2422, 0.1253, 0.5969], ["O", "4g", 0.2825, 0.3904, 0.067]], "relaxed_in": "RPBE", "starting_structure": "a measured one from the Crystallography Open Database", "before_relaxation": {"space_group": "P2/c", "cell": {"a": 4.599, "b": 5.661, "c": 4.907, "beta": 90.03}, "sites": [["Ni", "2e", 0, 0.1616, 0.25], ["W", "2f", 0.5, 0.6786, 0.25], ["O", "4g", 0.2356, 0.1228, 0.6047], ["O", "4g", 0.2759, 0.3895, 0.0796]]}}, "values": {"volume_Å3_per_atom": 11.25, "density_g_per_cm3": 7.54, "formation_energy_eV_per_atom": -1.528, "band_gap_eV": 1.25, "least_direct_gap_eV": 1.32, "magnetic_order": "antiferromagnetic", "net_spin_moment_μB_per_formula_unit": 0.0, "largest_atomic_spin_moment_μB": 1.54}, "measured": ["Measured at an unlisted temperature: a = 4.599 Å, b = 5.661 Å, c = 4.907 Å and β = 90.03° (Weitzel, Zeitschrift für Kristallographie 144, 238, 1976; COD 8103678). The relaxed volume is 5.7% larger. In the measured cell, the relaxed fractional coordinates put every atom within 0.07 Å of its measured place."], "notes_on_the_results": {"notes": ["Relaxed NiWO₄: space group P2/c, 12 atoms in the primitive cell, 11.25 Å³ per atom, 7.54 g/cm³", "Neighbours: Ni has 6 O (2 at 2.07, 2 at 2.11 and 2 at 2.12 Å) [NiO₆ octahedron, angles 80 to 100°]. W has 6 O (2 at 1.82, 2 at 1.92 and 2 at 2.15 Å) [WO₆ octahedron, uneven bonds, angles 75 to 103°]. O1 has 1 W at 1.82 Å and 2 Ni at 2.07 and 2.12 Å. O2 has 2 W at 1.92 and 2.15 Å and 1 Ni at 2.11 Å. The shortest Ni–Ni distance is 3.08 Å, W–W 3.24 Å and Ni–W 3.55 Å.", "Formation energy: −1.528 eV per atom, from ferromagnetic fcc Ni (space group Fm-3m), bcc W (space group Im-3m) and O₂ molecules.", "Magnetism: antiferromagnetic, with no net moment. Spins are parallel out to 3.08 Å, and opposed in all of the Ni–Ni pairs at 4.68 Å and in none at 4.70 Å. The spins form alternating (100) layers, 4.7 Å apart. The moments within atomic spheres, whose radii are about 0.4 of each atom's shortest bond and so grow with it, are Ni ±1.54, O1 ±0.07 μB.", "This is the lowest state found from 13 collinear starts. On the structure relaxed from parallel spins, rougher runs with fewer k-points give the states these energies in meV per Ni, by the share of Ni–Ni pairs that are opposed: this order (none at 3.08 Å, all at 4.68 Å and none at 4.70 Å), −23; none at 3.08 Å, none at 4.68 Å and all at 4.70 Å, −14.6; half at 3.08 Å, all at 4.68 Å and half at 4.70 Å, −13.0; half at 3.08 Å, none at 4.68 Å and half at 4.70 Å, −11.0; all at 3.08 Å, none at 4.68 Å and all at 4.70 Å, −10.5; parallel, 0. With the full k-points, and relaxed only where that promised a gain, this state lies 23 meV per Ni below parallel spins. This order promised next to none, so its structure is the one to which the parallel start relaxed. The list leaves out further states, from −9.6 up.", "Band gap (RPBE): 1.25 eV, indirect. The least direct gap is 1.32 eV. That is in the zone of the magnetic cell, which is twice as large as the crystal's primitive cell and folds its bands."]}, "run_times": {"this_calculation": ["RPBE single point, 16 runs: from 4 s (12 atoms, 90 k-points, light settings) to 44 s (12 atoms, 300 k-points, spin-polarised) on 4 vCPUs (Intel Xeon), summing to 5.0 min.", "RPBE single point, 5 runs (24 atoms, spin-polarised): from 12 s (48 k-points, light settings) to 16 s (150 k-points) on 16 vCPUs (Intel Xeon), summing to 72 s.", "RPBE relaxation (12 atoms, 144 k-points, spin-polarised, 8 steps): 38 s on 16 vCPUs (Intel Xeon).", "RPBE single point with band energies, 3 runs (24 atoms, 150 k-points, spin-polarised): from 15 s (bands at 9 k-points) to 37 s (bands at 93 k-points) on 16 vCPUs (Intel Xeon), summing to 87 s.", "Together these used 72 vCPU-minutes."]}}